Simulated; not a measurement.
{"kind": "the pinning of a ferroelectric domain wall by a point defect", "material": "PbTiO₃", "phase": "the tetragonal perovskite (P4mm), whose non-polar parent is cubic", "condition": "a bulk crystal with a and b held at SrTiO₃'s measured lattice constant (doi:10.1007/s002690000103) and c relaxed, as in an epitaxial film", "wall": "180° wall on (100)", "defect": "a proton bound to O, with a charge of +1", "site": "at (0.5, 0, 0.5) of the non-polar parent's cell", "method": "Plane-wave PAW DFT at 0 K, with no applied field and no zero-point energy, in our DFT code, whose builds are named with the runs below. The main method is r²SCAN+rVV10, on whose forces the structures were relaxed. The periodic cell has 180 sites and two walls, and is 35 Å long. Its vectors are held at the clean cell's, midway through a step. The defect repeats every 7.8 Å along the wall, one to 65 Å², and every energy is for that area. A uniform background balances its charge, with no correction. Its images make a charged sheet, whose field can attract a wall that is more polarisable than a domain. One wall was put at 4 places, 3.9 Å apart. At each, the defect began on its own site, wherever the switching had carried that, and its diffusion wasn't searched. Deep in a domain the defect lies 9.8 Å or more from either wall. Each time DFT relaxed it, the learned potential PET-MAD then relaxed 11 shaken copies, and DFT tried the lowest other forms that it found, and those from the wall's other places, if any. A wall's stated distance leaves out any slide or lean of under a fifth of a step. At its lowest place, the host's moves and any empty site count from a clean cell whose wall lies only about there, which can shift them by 0.1 Å or more. A climbing elastic band joins each place to the next. It began on the clean wall's path, and on another too where PET-MAD found a lower one from other orders of the moving rows. The wall was held flat, so that all the rows of atoms in one plane reverse together, and PET-MAD proposed the band's steps. A wall that moves row by row meets lower barriers. The values in r²SCAN, PBEsol, LDA and HSE06 are single points on the main method's structures, which tend to agree better than separate relaxations would. In one test such points' barriers in the LDA and HSE06 changed by 15 mJ/m² with the cell's length, or about a fifth of a typical 180° wall's. Our DFT code's energies are on a shifted 3×3×1 k-mesh, where the relaxations and the images of the bands had 2×2×1, at a cutoff of 540 eV (510 in HSE06). Its search for lower electronic states was on for each of those points, which were closed shells, without spin.", "numerical_checks": "For 55 cases in AlN, GaN and ZnO, a cell of 1.5 or 2 times the area, with longer columns, changed 54 bindings by 0.012 eV on average (7% of their mean size, and 0.15 eV at most, though some under 0.04 eV rose by half or more), and one by 0.22 eV, or 46% (GaN's N vacancy with a charge of +3, which took another form in the wider cell). But the barrier through the defect, less the clean wall's, fell in 46 of the 47 that have one, on average by about 100% of its mean size, and in nine enough to change its sign. For three defects in PbTiO₃, at 2.25 times the area, those two changes were 27% and 87%. For six at HfO₂'s Pbca wall, at twice the area, they were 7% and 104%, and for a charged vacancy the second changed sign. At another of HfO₂'s (010) walls three bindings fell by 8 to 38%, most for a charged vacancy that had held the wall partway through a step. So barriers, and such bindings, hold only for the cell that is named. Other walls of fluorites, and the niobates, hadn't been compared so. In 16 cases VASP's bindings on the same structures differed by 4% on average. Three times as many shaken copies changed none of 15 defects in AlN, HfO₂ and PbTiO₃ by over 1 meV, but shakes can miss a lower form altogether. Only fluorites can have had such starts, and the method says if they did. ", "series": ["The 180° wall on (100), in PbTiO₃, a bulk crystal with a and b held at SrTiO₃'s measured lattice constant (doi:10.1007/s002690000103) and c relaxed, as in an epitaxial film, with a defect at (0.5, 0, 0.5) of the non-polar parent's cell, in a supercell of 180 sites, changing the defect"], "lab_check": "No measured barrier or binding energy was found, nor any directly measured wall energy, so those are unchecked. The check on walls' widths was missed. In the main method PbTiO₃'s 90° wall has a width 2ξ of 3.5 Å, against 10 to 15 Å imaged at room temperature (65 to 77% less), and its energy of 70 mJ/m² is 40% above an estimate from those images (both as quoted in arXiv:cond-mat/0109257). Its 180° wall on SrTiO₃'s lattice goes from −90% to +90% in 1.4 cells, against 2 to 3 (arXiv:2209.01912). BaTiO₃'s 90° wall couldn't be compared, since its unstrained tetragonal phase is unstable at 0 K. PbTiO₃'s c/a is 1.086 in the main method and 1.167 in plain r²SCAN, against 1.064 at room temperature (2 and 10% more; doi:10.1107/S2052520616005114). Fe paired with an oxygen vacancy pins walls more than Nb does, as the hardening of PZT suggests (PMC5458888).", "frame": "The wall lies in the xy plane, with the domain A above it and B below, and a step moves it upwards, so that B grows. From the non-polar parent, A's cations are shifted against its anions towards +x, and B's towards −x, and at a 90° wall both towards +z as well. A row is a line of atoms along x.", "meanings": "The binding energy is how far the lowest of the wall's places lies below the defect deep in the domain that it prefers. It's about zero or negative for a defect that repels the wall. The highest climb is the largest rise from any place to a later one as the wall passes, where steps beyond those calculated are taken to have the clean barrier.", "binding_energy_eV": {"r²SCAN+rVV10": 0.237, "r²SCAN": 0.24, "PBEsol": 0.23, "LDA": 0.255, "HSE06": 0.264}, "energy_deep_in_B_less_that_deep_in_A_eV": {"r²SCAN+rVV10": 0.001, "r²SCAN": 0.001, "PBEsol": 0.001, "LDA": 0.002, "HSE06": 0.001}, "clean_wall's_barrier_eV": {"r²SCAN+rVV10": 0.335, "r²SCAN": 0.349, "PBEsol": 0.336, "LDA": 0.379, "HSE06": 0.417}, "barrier_of_the_step_through_the_defect_upwards_and_downwards_eV": {"r²SCAN+rVV10": [0.45, 0.45], "r²SCAN": [0.453, 0.453], "PBEsol": [0.428, 0.428], "LDA": [0.443, 0.441], "HSE06": [0.486, 0.486]}, "highest_climb_to_pass_the_defect_upwards_and_downwards_eV": {"r²SCAN+rVV10": [0.572, 0.571], "r²SCAN": [0.589, 0.588], "PBEsol": [0.567, 0.566], "LDA": [0.636, 0.634], "HSE06": [0.683, 0.682]}, "agreement": "The methods agree on the sign of the defect's binding energy to the wall, and span 13% of the largest value. The methods agree on the sign of the barrier of the step through the defect, as the mean of its two directions, less the clean wall's, and span 44% of the largest value. The methods agree on the sign of the highest climb to pass the defect, in the harder direction, less the clean wall's barrier, and span 13% of the largest value.", "as_the_wall_passes": {"states": ["defect deep in A", "wall 5.9 Å below the proton's anion", "top of band 1", "wall 2.0 Å below the proton's anion", "top of band 2", "wall 2.0 Å above the proton's anion", "top of band 3", "wall 5.9 Å above the proton's anion", "defect deep in B"], "energies_eV": {"r²SCAN+rVV10": [0.0, -0.026, 0.152, -0.237, 0.214, -0.236, 0.149, -0.031, 0.001], "r²SCAN": [0.0, -0.027, 0.162, -0.24, 0.213, -0.239, 0.159, -0.031, 0.001], "PBEsol": [0.0, -0.026, 0.151, -0.23, 0.198, -0.229, 0.148, -0.034, 0.001], "LDA": [0.0, -0.031, 0.168, -0.255, 0.188, -0.253, 0.165, -0.033, 0.002], "HSE06": [0.0, -0.03, 0.207, -0.264, 0.221, -0.264, 0.203, -0.033, 0.001]}}, "in_r²SCAN+rVV10": {"clean_wall_energy_mJ_per_m2": 177, "single_domain": {"lattice_Å": {"a": 3.905, "c": 4.133}, "tensile_stress_GPa": {"a": 1.4, "c": 0.0}, "change_of_polarisation_as_the_wall_passes_by_Berry_phases_µC_per_cm2": 180.6}, "deep_in_A": {"a proton bound to O": {"distances_to_the_nearest_counter_ions_Å": [0.97, 2.25], "Bader_charge": 0.54}, "furthest_move_of_a_host_atom": "Pb, by 0.21 Å"}, "deep_in_B": {"a proton bound to O": {"distances_to_the_nearest_counter_ions_Å": [0.97, 2.25], "Bader_charge": 0.54}, "furthest_move_of_a_host_atom": "Pb, by 0.22 Å"}, "at_the_lowest_of_the_wall's_places": {"a proton bound to O": {"distances_to_the_nearest_counter_ions_Å": [0.97, 2.22], "Bader_charge": 0.56}, "furthest_move_of_a_host_atom": "Pb, by 0.44 Å"}}, "from_the_last_filled_level_to_the_first_empty_one_on_the_k-mesh_deep_in_A_deep_in_B_and_at_the_lowest_place_eV": {"r²SCAN+rVV10": [2.46, 2.46, 2.41], "HSE06": [3.35, 3.35, 3.28], "with_the_walls_and_no_defect": {"r²SCAN+rVV10": 2.45, "HSE06": 3.34}}, "structure_in_r²SCAN+rVV10": {"about": "The atoms within 3.9 Å of the defect at the lowest of the wall's places, in Å from it.", "atoms": ["H 0.000 0.000 0.000", "O -0.312 0.019 -0.917", "O -0.433 1.975 0.924", "O -0.401 -1.996 0.918", "Ti -0.585 -2.014 -1.037", "Pb 2.052 0.140 1.158", "Ti -0.561 2.092 -1.016", "Pb -2.577 0.234 0.932", "O 1.775 -1.954 -1.014", "O 1.764 1.997 -1.008", "O -0.494 0.033 2.892", "O -2.357 1.984 -0.997", "O -2.371 -1.971 -0.996", "Pb 1.388 0.057 -3.002", "Ti -0.238 -1.843 2.865", "O -0.266 -1.849 -2.939", "Ti -0.218 2.028 2.849", "O -0.262 1.899 -2.937", "O 1.577 -1.923 2.859", "O 1.595 1.984 2.851"]}, "run_times": ["r²SCAN+rVV10 relaxation of the unit cell in our DFT code, with starts or steps proposed by the learned potential PET-MAD, and its Berry phases, 2 runs (5 atoms): 31 to 37 s each on 8 vCPUs (AMD EPYC).", "r²SCAN+rVV10 relaxations and elastic bands of a clean wall in our DFT code, with starts or steps proposed by the learned potential PET-MAD (45 atoms): 1,074 s on 8 vCPUs (AMD EPYC).", "r²SCAN+rVV10 single points in our DFT code, with a search for lower electronic states (45 atoms): 263 s on 8 vCPUs (AMD EPYC).", "r²SCAN+rVV10 relaxations and elastic bands of the clean wall in the defect's cell, in our DFT code, with starts or steps proposed by the learned potential PET-MAD (180 atoms): 1,959 s on 16 vCPUs (AMD EPYC).", "r²SCAN+rVV10 relaxations of the defect with the wall at one place, in our DFT code, with starts or steps proposed by the learned potential PET-MAD, 5 runs (181 atoms): 890 to 1,355 s each on 8 vCPUs (AMD EPYC).", "r²SCAN+rVV10 relaxations of the defect with the wall at one place, in our DFT code, with starts or steps proposed by the learned potential PET-MAD (181 atoms): 711 s on 16 vCPUs (AMD EPYC).", "r²SCAN+rVV10 relaxations in our DFT code, where the defect's forms at the wall's places differed, from each other's (181 atoms): 2,662 s on 16 vCPUs (AMD EPYC).", "r²SCAN+rVV10 elastic bands of one step of the wall, in our DFT code, with starts or steps proposed by the learned potential PET-MAD, 3 runs (181 atoms): 987 to 4,135 s each on 16 vCPUs (AMD EPYC).", "r²SCAN+rVV10 elastic band in our DFT code, repeated with more images, with starts or steps proposed by the learned potential PET-MAD (181 atoms): 1,857 s on 16 vCPUs (Intel Xeon).", "r²SCAN+rVV10 single points in our DFT code, with a search for lower electronic states, 2 runs (180 to 181 atoms): 2,057 to 6,230 s each on 16 vCPUs (AMD EPYC, Intel Xeon Platinum 8375C).", "r²SCAN single points in our DFT code, with a search for lower electronic states, 2 runs (180 to 181 atoms): 1,977 to 3,611 s each on 16 vCPUs (AMD EPYC, AMD EPYC 9755).", "PBEsol single points in our DFT code, with a search for lower electronic states, 2 runs (180 to 181 atoms): 1,059 to 1,201 s each on 16 vCPUs (Intel Xeon, Intel Xeon 6975P-C).", "LDA single points in our DFT code, with a search for lower electronic states, 2 runs (180 to 181 atoms): 327 to 1,117 s each on 16 vCPUs (AMD EPYC, AMD EPYC 9755).", "HSE06 single points in our DFT code, with a search for lower electronic states, 2 runs (180 to 181 atoms): 246 to 420 s each on one H100."]}